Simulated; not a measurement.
{"formula": "CuAu", "space_group": "Imma", "property": "electric field gradients and quadrupole couplings", "method": {"name": "r²SCAN", "program": "dft", "known_error": "These runs use's own PAW data, which differ from the ground state's."}, "notes": ["The gradients are for atoms at rest. Vzz is the tensor's principal value of largest size. A coupling is the size of eQVzz/h, for the isotope's tabulated quadrupole moment Q (Stone, IAEA, INDC(NDS)-0833, 2021). A site's number counts its element's sites in the structure's order.", "Spin–orbit coupling is left out, which can move the gradients at and beside Au. In our tests it moved some heavy elements' by next to nothing, and Bi's in Bi₂Se₃ by over half."], "caution": "Some of these results are doubtful; see the notes after them.", "values": {"sites": {"Cu1": {"Vzz_1e21_V_per_m2": -1.0, "asymmetry": 0.02, "isotope": "63Cu", "quadrupole_coupling_size_MHz": 5.31, "highest_NQR_line_MHz": 2.65}, "Cu2": {"Vzz_1e21_V_per_m2": -0.98, "asymmetry": 0.05, "isotope": "63Cu", "quadrupole_coupling_size_MHz": 5.19, "highest_NQR_line_MHz": 2.59}, "Cu3": {"Vzz_1e21_V_per_m2": 0.66, "asymmetry": 0.23, "isotope": "63Cu", "quadrupole_coupling_size_MHz": 3.52, "highest_NQR_line_MHz": 1.78}, "Cu4": {"Vzz_1e21_V_per_m2": -1.07, "asymmetry": 0.17, "isotope": "63Cu", "quadrupole_coupling_size_MHz": 5.72, "highest_NQR_line_MHz": 2.87}, "Cu5": {"Vzz_1e21_V_per_m2": -0.98, "asymmetry": 0.01, "isotope": "63Cu", "quadrupole_coupling_size_MHz": 5.24, "highest_NQR_line_MHz": 2.62}, "Au1": {"Vzz_1e21_V_per_m2": 8.84, "asymmetry": 0.11, "Vzz_axis": "along a", "isotope": "197Au", "quadrupole_coupling_size_MHz": 117, "highest_NQR_line_MHz": 58.6}, "Au2": {"Vzz_1e21_V_per_m2": 7.24, "asymmetry": 0.01, "Vzz_axis": "along a", "isotope": "197Au", "quadrupole_coupling_size_MHz": 95.8, "highest_NQR_line_MHz": 47.9}, "Au3": {"Vzz_1e21_V_per_m2": 7.11, "asymmetry": 0.0, "Vzz_axis": "along a", "isotope": "197Au", "quadrupole_coupling_size_MHz": 94.0, "highest_NQR_line_MHz": 47.0}, "Au4": {"Vzz_1e21_V_per_m2": 6.96, "asymmetry": 0.05, "Vzz_axis": "along a", "isotope": "197Au", "quadrupole_coupling_size_MHz": 92.0, "highest_NQR_line_MHz": 46.0}, "Au5": {"Vzz_1e21_V_per_m2": -4.93, "asymmetry": 0.85, "Vzz_axis": "along c", "isotope": "197Au", "quadrupole_coupling_size_MHz": 65.3, "highest_NQR_line_MHz": 36.3}}}, "structure": {"cell": {"a": 3.62, "b": 4, "c": 40.198}, "sites": [["Cu", "4e", 0, 0.25, 0.0249], ["Cu", "4e", 0, 0.25, 0.1247], ["Cu", "4e", 0, 0.25, 0.2266], ["Cu", "4e", 0, 0.25, 0.8252], ["Cu", "4e", 0, 0.25, 0.9251], ["Au", "4e", 0, 0.25, 0.3255], ["Au", "4e", 0, 0.25, 0.4253], ["Au", "4e", 0, 0.25, 0.5249], ["Au", "4e", 0, 0.25, 0.6246], ["Au", "4e", 0, 0.25, 0.7237]], "relaxed_in": "r²SCAN", "starting_structure": "a calculated one from the Materials Project"}, "ground_state": {"method": "r²SCAN", "program": "dft", "energy_above_hull_meV_per_atom": 0, "magnetic_order": "none"}, "notes_on_the_results": {"notes": ["By Löwdin's projections in the DFT code, Au1's d orbitals hold 9.76 electrons, and dxy + dx²−y² − (dxz + dyz)/2 − dz² is −0.02, with z along the axis of Vzz; Au2's d orbitals hold 9.75 electrons, and dxy + dx²−y² − (dxz + dyz)/2 − dz² is −0.02, with z along the axis of Vzz; Au3's d orbitals hold 9.75 electrons, and dxy + dx²−y² − (dxz + dyz)/2 − dz² is −0.02, with z along the axis of Vzz. These counts move charge from anions to cations, so they compare only between sites with like neighbours, and to about 0.03 electron. A positive imbalance makes Vzz more positive, but uneven p orbitals, which aren't counted, often outweigh it.", "The gradient at Au1, Au2, Au3, Au4 and Au5 is less sure than the known error says. Those of linear gold(I) were 11 to 38% too small, and those of square-planar gold(III) up to 1.9 mm/s off, most of all where the measured one is near zero.", "At Cu1, Cu2, Cu3, Cu4 and Cu5, a coarser mesh of k-points may change the gradient by up to a quarter, or by 0.04 × 10²¹ V/m² where it is small.", "Where the asymmetry is near 1, Vzz's sign and axis say little."]}, "run_times": {"this_property": ["r²SCAN single point with electric field gradients (20 atoms, 648 k-points): 32 s on 16 vCPUs (Intel Xeon).", "r²SCAN single point with electric field gradients on a coarser k-mesh as a check (20 atoms, 320 k-points): 2.6 min on 4 vCPUs (Intel Xeon).", "r²SCAN single point (20 atoms, 320 k-points): 30 s on 16 vCPUs (AMD EPYC).", "Together these used 27 vCPU-minutes."]}}